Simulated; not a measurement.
{"formula": "NiRhF6", "space_group": "R-3", "property": "band gap", "method": {"name": "HSE06, without phonons or spin–orbit coupling", "program": "dft", "known_error": "In our tests on 44 magnetic insulators of 3d metals, HSE06 missed the measured gap, mostly an edge of absorption, by 0.7 eV on average, and was usually too wide."}, "notes": ["The least direct gap is taken within one spin.", "HSE06's band edges were sought on its k-mesh, at points where the ground state's bands lie at or near their edges, and where its own levels pointed to a narrower gap. So a place that symmetry doesn't fix is usually taken from those bands, and is only rough.", "HSE06 can hold up moments and open a false gap in a compound that is really a metal, as many with one d electron or a mixed valence are.", "An atomic sphere holds only a third to three quarters of a 4d or 5d ion's spin.", "Coordinates of k are in the reciprocal axes of the conventional cell.", "The remaining notes are on the crystal's structure and ground state.", "r²SCAN+U can choose the wrong magnetic order, or give one to a crystal that really has none."], "caution": "The crystal's structure or ground state is in some doubt; see the notes after the results.", "structure": {"cell": {"a": 4.933, "c": 13.535}, "sites": [["Ni", "3a", 0, 0, 0], ["Rh", "3b", 0, 0, 0.5], ["F", "18f", 0.01, 0.3584, 0.2495]], "relaxed_in": "r²SCAN+U (U = 2.4 eV on Ni)", "starting_structure": "a calculated one from the Open Quantum Materials Database"}, "values": {"band_gap_eV": 2.11, "gap_type": "indirect", "valence_top_at": "zone-boundary point k = (0, 0.5, 1)", "conduction_bottom_at": "zone-boundary point k = (0.5, 0, 0.5)", "least_direct_gap_eV": 2.23, "least_direct_gap_at": "near k = (0.11, 0.11, 0.67)", "sizes_of_the_largest_moments_within_atomic_spheres_μB": {"Ni": 1.77, "Rh": 0.64}}, "ground_state": {"method": "r²SCAN+U", "program": "dft", "energy_above_hull_meV_per_atom": 0, "band_gap_eV": 0.46, "magnetic_order": "ferromagnetic"}, "notes_on_the_results": {"notes": ["Both edges belong to the minority spin.", "The remaining notes are on the crystal's structure and ground state.", "The crystal's relaxation began in space group P-1 with 8 atoms in the primitive cell, and ended within 0.03 Å of the higher symmetry of space group R-3.", "The ground state leaves out spin–orbit coupling, which is strong on Rh, and can change or remove the moments, and with them the order and any gap."]}, "run_times": {"this_property": ["HSE06 single point with band energies (8 atoms, 81 k-points, bands at 5 k-points, spin-polarised): 31 s on 16 vCPUs (AMD EPYC)."]}}